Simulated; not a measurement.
{"formula": "MgIn2Sn", "space_group": "P4/mmm", "property": "band gap", "method": {"name": "HSE06, without phonons or spin–orbit coupling", "program": "dft", "known_error": "In our tests HSE06 closed several narrow gaps, of up to 0.3 eV, and an optical one of 0.75 eV. A zero can also be false where the real crystal has a lower symmetry."}, "notes": ["The remaining notes are on the crystal's structure and ground state.", "r²SCAN puts grey tin, the reference for Sn, about 0.1 eV per atom too far below white tin, the metal (against the real difference in Mehl et al., arXiv:2010.07168). So a metal's formation energy can be about 0.1 eV too high for each Sn atom, as our fit to measured intermetallics also finds, with a wide scatter. That changes its energy above the hull only where elemental Sn is a competing phase."], "values": {"band_gap_eV": 0.0, "band_gap_with_spin_orbit_eV": null}, "structure": {"cell": {"a": 4.48, "c": 4.926}, "sites": [["Mg", "1a", 0, 0, 0], ["In", "2e", 0, 0.5, 0.5], ["Sn", "1c", 0.5, 0.5, 0]], "relaxed_in": "r²SCAN", "starting_structure": "a calculated one from the Alexandria database"}, "ground_state": {"method": "r²SCAN", "program": "dft", "energy_above_hull_meV_per_atom": 88, "band_gap_eV": 0.0, "band_gap_with_spin_orbit_eV": 0.0, "magnetic_order": "none"}, "notes_on_the_results": {"notes": ["HSE06 with spin–orbit coupling wasn't run, since so plain a metal would have no gap with it either."]}, "run_times": {"this_property": ["HSE06 single point with band energies (4 atoms, 216 k-points, bands at 6 k-points): 17 s on 16 vCPUs (Intel Xeon)."]}}